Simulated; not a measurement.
{"formula": "CaLaPd2Zn2", "space_group": "P-3m1", "property": "relaxed structure and formation energy", "method": {"name": "r²SCAN", "program": "dft", "known_error": "On alloys and other crystals with few anions or none in our tests, it missed measured formation enthalpies by 0.05 eV per atom and volumes by 1.5% on average. Its competing phases and elements may have used any of our builds. Put on one zero, their energies agreed within 0.13 meV per atom in nine of ten, but about one magnetic run in fifty ended in another state."}, "notes": ["A learned potential took the relaxation's first steps, and DFT finished it. No distortion of lower symmetry was looked for, except any that an order of spins or orbitals brings, so the crystal may be unstable against one.", "The hull is built from a list of measured and predicted phases of these elements, in the same method. Most of those were relaxed by a learned potential and then loosely by DFT, which in a few left the potential's cell as it was.", "In our tests the cohesive energies of 22 transition metals missed by 0.4 eV per atom on average, and a compound carries its elements' errors in proportion.", "The states at the Fermi level are averaged over about 0.1 eV.", "Our list of phases has no other structure of this formula, so none was compared."], "caution": "Some of these results are doubtful; see the notes after them.", "values": {"formation_energy_eV_per_atom": -0.645, "energy_above_hull_meV_per_atom": 38, "cohesive_energy_eV_per_atom": 3.5, "band_gap_eV": 0.0, "states_at_fermi_level_per_eV_per_atom": 0.74, "unenhanced_sommerfeld_coefficient_mJ_per_K2_per_mol_of_atoms": 1.75, "density_g_per_cm3": 6.62, "volume_Å3_per_atom": 21.84, "magnetic_order": "none", "dimensions_of_bonding": 3, "is_polar": false, "nearest_neighbours_Å": {"Pd–Zn": 2.55, "Ca–Zn": 3.14, "La–Pd": 3.19}, "neighbours": {"Ca": "6 Zn at 3.14 Å and 6 Pd at 3.21 Å", "La": "6 Pd at 3.19 Å and 6 Zn at 3.27 Å", "Pd": "3 Zn at 2.55 Å, 3 La at 3.19 Å and 3 Ca at 3.21 Å", "Zn": "3 Pd at 2.55 Å, 3 Ca at 3.14 Å and 3 La at 3.27 Å"}, "shortest_distances_of_other_pairs_Å": {"Ca–La": 3.88}, "lowest_mixture_of_other_formulas": [{"formula": "CaPdZn", "space_group": "Pnma", "share_of_atoms": 0.5, "formation_energy_eV_per_atom": -0.642, "structure_is_from": "the Materials Project"}, {"formula": "LaPdZn", "space_group": "Pnma", "share_of_atoms": 0.5, "formation_energy_eV_per_atom": -0.723, "structure_is_from": "the Materials Project"}], "energy_above_that_mixture_meV_per_atom": 38}, "structure": {"cell": {"a": 4.414, "c": 7.768}, "sites": [["Ca", "1a", 0, 0, 0], ["La", "1b", 0, 0, 0.5], ["Pd", "2d", "1/3", "2/3", 0.2519], ["Zn", "2d", "1/3", "2/3", 0.7646]], "relaxed_in": "r²SCAN", "before_relaxation": {"source": "a calculated one from the Alexandria database", "space_group": "P-3m1", "cell": {"a": 4.457, "c": 7.753}, "sites": [["Ca", "1a", 0, 0, 0], ["La", "1b", 0, 0, 0.5], ["Pd", "2d", "1/3", "2/3", 0.2512], ["Zn", "2d", "1/3", "2/3", 0.7633]]}}, "notes_on_the_results": {"notes": ["In a separate calculation of its elastic constants at 0 K, a strain lowered the structure's energy, so it came out mechanically unstable. These values are for it undistorted.", "The formation energy is relative to fcc Ca, double hcp La, fcc Pd (ferromagnetic in r²SCAN, unlike the real metal; the moments lower that metal by about 10 meV per Pd atom) and hcp Zn.", "No lower state came from starting with parallel spins."]}, "run_times": {"relaxation_and_ground_state": ["The learned potential PET-MAD, first guess at the structure, which DFT may not use (6 atoms): 14 s on 4 vCPUs (Intel Xeon).", "r²SCAN single point, 5 runs (6 atoms): from 6 s (288 k-points, light settings) to 13 s (847 k-points) on 4 vCPUs (AMD EPYC), summing to 47 s.", "r²SCAN relaxation (6 atoms, 375 k-points, 5 steps): 15 s on 4 vCPUs (AMD EPYC).", "r²SCAN single point with band energies (6 atoms, 375 k-points, bands at 202 k-points): 16 s on 4 vCPUs (AMD EPYC).", "Together these used 6.1 vCPU-minutes."]}}